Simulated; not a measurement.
{"formula": "Cu2GaBS4", "space_group": "I-4", "property": "point defect", "of": {"defect": "Cr on Cu's site", "site": ["Cu", "2a", 0, 0, 0]}, "method": {"name": "DD-RSH-CAM supercell at one k-point, with the atoms held where r²SCAN left them after a search in PBEsol, and corrected for its size", "program": "VASP 6.6.1, with our DFT code for the band gap and the permittivities, and pydefect 0.10.1 for the correction", "known_error": "Only four levels of V to Ni in semiconductors were checked, which were 0.5 eV from measured ones on average and up to 1.2."}, "notes": ["VASP then ran DD-RSH-CAM on six of the defect's structures and on the perfect cell, with the atoms held. Those are the states that were stable in r²SCAN or might become so, with any other spin that lay lowest in PBEsol but that neither of the two could hold, and the hybrid hasn't tested any other charge. The valence-band top is the perfect cell's highest level, moved by r²SCAN's step from its k-point to the true top, and the gap of 3.5 eV is DD-RSH-CAM's by our DFT code. DD-RSH-CAM's share of exact exchange falls from 100% at short range to 13% at long range, which is the inverse of the crystal's electronic permittivity, and is half way between at 0.4 Å. In our tests DD-RSH-CAM gives Cu₂O its measured gap, but makes those of CuCl, CuBr and CuI 0.5 to 0.8 eV too wide.", "Only the nearest neighbours are listed, so longer bonds may be left out.", "The remaining notes are on the crystal's structure and ground state.", "r²SCAN puts Cu's and Ag's filled d levels too high, so such a compound's gap is typically 0.6 to 1.1 eV too narrow, and can close."], "caution": "Some of these results are doubtful; see the notes after them.", "values": {"host_band_gap_eV": 3.54, "stable_charges": [1, 0, -1, -2], "transition_levels": [{"charges": "+1/0", "above_valence_band_eV": 1.6, "below_conduction_band_eV": 1.93}, {"charges": "0/-1", "above_valence_band_eV": 3.01, "below_conduction_band_eV": 0.52}, {"charges": "-1/-2", "above_valence_band_eV": 3.39, "below_conduction_band_eV": 0.14}]}, "structure": {"cell": {"a": 5.138, "c": 9.851}, "sites": [["Cu", "2a", 0, 0, 0], ["Cu", "2c", 0, 0.5, 0.25], ["Ga", "2b", 0, 0, 0.5], ["B", "2d", 0, 0.5, 0.75], ["S", "8g", 0.2185, 0.2778, 0.8627]], "relaxed_in": "r²SCAN", "starting_structure": "a calculated one from the Open Quantum Materials Database"}, "ground_state": {"method": "r²SCAN", "program": "our DFT code", "energy_above_hull_meV_per_atom": 9, "magnetic_order": "none"}, "notes_on_the_results": {"notes": ["Charges from +3 to −3 were calculated, in a supercell of 48 atoms whose images lie 9.5 Å apart. There, at one mean-value k-point, away from Γ, VASP relaxed 40 defect structures with PBEsol, and then, with r²SCAN, the best at each charge that the defect held. A relaxation stops, often at its first step in the second functional, once it is predicted to gain under 4 meV more in the first or 8 meV in the second, and that gain is counted. One that runs out of steps may have up to 50 meV left. The size correction (after Kumagai and Oba) uses a static permittivity of 9.4 to 9.7 by axis. Of two sites it is on the one that is lowest at a charge of +3, by 0.30 eV in PBEsol. Its other charges were started only there, and on another site its levels may differ.", "As the Fermi level rises through the gap, the defect's charge goes from +1 to 0, then −1, then −2. (+1/0) lies 1.60 eV above the valence-band top and 1.93 eV below the conduction-band bottom. (0/−1) lies 3.01 eV above the valence-band top and 0.52 eV below the conduction-band bottom. (−1/−2) lies 3.39 eV above the valence-band top and 0.14 eV below the conduction-band bottom.", "Counting from the valence-band top, the study from r²SCAN's energies, in HSE06's gap of 3.1 eV, has (+2/+1) at 0.24 eV; (+1/0) at 1.02 eV; (0/−1) at 2.39 eV; (−1/−2) at 2.63 eV. That puts (+2/+1) 2.84 eV, (+1/0) 2.06 eV, (0/−1) 0.69 eV and (−1/−2) 0.45 eV below HSE06's conduction-band bottom.", "At a charge of +1, with four unpaired electrons and 95% of the atoms' spin on one Cr, it has 4 S at 2.33 to 2.38 Å, where Cu had 4 S at 2.26 Å. At a charge of 0, with five unpaired electrons and 93% of the atoms' spin on one Cr, it has 4 S at 2.36 Å, where Cu had 4 S at 2.26 Å. At a charge of −1, with four unpaired electrons and 91% of the atoms' spin on one Cr, it has 4 S at 2.33 to 2.47 Å and 1 Ga at 2.52 Å, where Cu had 4 S at 2.26 Å, and lies 0.4 Å off the site, and one Ga atom has moved 1.0 Å towards the defect's site. At a charge of −2, with three unpaired electrons and 83% of the atoms' spin on one Cr, it has 4 S at 2.32 to 2.53 Å and 2 Ga at 2.53 to 2.56 Å, where Cu had 4 S at 2.26 Å, and lies 0.5 Å off the site, and 2 Ga atoms have moved 0.8 to 1.0 Å towards the defect's site.", "Where Cr has a partly filled d or f shell, its levels are less sure, since its structures and spins come from semilocal functionals, and a hybrid too can misplace such a shell. That near the conduction-band bottom, and at so high a charge, (−1/−2) may not lie in the gap at all, given the error of the correction for the cell's size."]}, "run_times": {"this_property": ["Our DFT code, r²SCAN DFPT permittivity and Born charges with their ground state (8 atoms, 128 k-points, further k-points of its own for the field's response): 11 s on 16 vCPUs (AMD EPYC).", "Our DFT code, RPA@r²SCAN dielectric matrix at one q-point with its ground state (8 atoms, 9 k-points, 1,167 empty bands, 150 eV screening cutoff): 26 s on 16 vCPUs (AMD EPYC).", "Our DFT code, DD-RSH-CAM single point (8 atoms, 75 k-points): 32 s on 16 vCPUs (AMD EPYC).", "Our DFT code, DD-RSH-CAM's screened stand-in single point with band energies (8 atoms, 75 k-points, bands at 5 k-points): 57 s on 16 vCPUs (AMD EPYC).", "Our DFT code, r²SCAN single point (8 atoms, 75 k-points): 9 s on 4 vCPUs (AMD EPYC).", "Our DFT code, HSE06 single point with band energies (8 atoms, 75 k-points, bands at 5 k-points): 46 s on 16 vCPUs (AMD EPYC).", "Our DFT code, r²SCAN single point with band energies (8 atoms, 128 k-points, bands at 4 k-points): 9 s on 4 vCPUs (AMD EPYC).", "Our DFT code, r²SCAN DFPT Γ-point phonons, permittivity and Born charges with their ground state (8 atoms, 128 k-points, further k-points of its own for the field's response): 21 s on 16 vCPUs (AMD EPYC).", "pydefect, finite-size charge corrections, 49 runs: 1 to 3 s each on 4 vCPUs, summing to 1.9 min.", "Its runs, timed or not, include those on the perfect crystal, and the semilocal search for the defect's structures."]}}